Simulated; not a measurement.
{"formula": "CaSiAs2", "space_group": "I-42d", "property": "dielectric response", "method": {"name": "r²SCAN perturbation theory, at 0 K", "program": "dft", "known_error": "In our tests against measurements, in r²SCAN, electronic permittivities of main-group and closed-shell compounds were typically 4% too high (65 crystals), and static ones from 20 to 40 were 16% off (20, mostly measured at room temperature)."}, "notes": ["In our tests on crystals that have gaps under 1.5 eV and no Pb or Bi, the electronic permittivity was up to 40% off.", "The indices and the reflectance, at normal incidence, hold well below the gap and above the vibrations, and the polarisability is by Clausius and Mossotti's relation. A single permittivity is a mean over directions, and the single index and the reflectance follow from the mean electronic permittivity. The principal indices are listed lowest first, and the birefringence is their spread.", "Tensors have x along a and y in the plane of a and b, and a Born tensor is that of the atom at its site's listed position, with a row for each direction of the field.", "The listed frequencies are harmonic, at Γ and transverse, with each degenerate set given once. Stability away from Γ wasn't calculated.", "The remaining notes are on the crystal's structure and ground state.", "The gap in r²SCAN is typically 20 to 30% too narrow, by our tests."], "caution": "Some of these results are doubtful; see the notes after them.", "values": {"static_permittivity": 24.7, "electronic_permittivity": 9.46, "ionic_permittivity": 15.3, "refractive_index": 3.07, "principal_refractive_indices": [2.987, 3.118, 3.118], "birefringence": 0.131, "reflectance_below_the_gap": 0.259, "electronic_polarisability_Å3_per_formula_unit": 17.0, "static_permittivity_tensor": [[14.9, 0, 0], [0, 14.9, 0], [0, 0, 44.4]], "electronic_permittivity_tensor": [[9.72, 0, 0], [0, 9.72, 0], [0, 0, 8.92]], "born_charges_e": [{"site": "Ca", "mean": 2.54, "tensor": [[2.61, 0, 0], [0, 2.61, 0], [0, 0, 2.41]]}, {"site": "Si", "mean": 2.27, "tensor": [[2.64, -0.72, 0], [0.72, 2.64, 0], [0, 0, 1.54]]}, {"site": "As", "mean": -2.41, "tensor": [[-2.68, 0, 0], [0, -2.56, -0.28], [0, -0.01, -1.98]]}], "infrared_active_frequencies_cm-1": [51, 79, 133, 143, 177, 204, 340, 404, 413], "permittivity_that_each_adds": [11.2, 0.4, 0.0, 0.49, 1.81, 0.44, 0.15, 0.21, 0.58], "other_optical_frequencies_cm-1": [88, 91, 190, 208, 234, 347], "highest_polar_longitudinal_frequency_cm-1": 438}, "structure": {"cell": {"a": 6.816, "c": 8.319}, "sites": [["Ca", "4a", 0, 0, 0], ["Si", "4b", 0, 0, 0.5], ["As", "8d", 0.322, 0.25, 0.125]], "relaxed_in": "r²SCAN", "starting_structure": "a calculated one from the Alexandria database"}, "ground_state": {"method": "r²SCAN", "program": "dft", "energy_above_hull_meV_per_atom": 73, "magnetic_order": "none"}, "notes_on_the_results": {"notes": ["Of the 15.3 that the ions add to the mean permittivity, 11.2 comes from the vibration at 51 cm⁻¹ (kinetic energy 81% Ca and 16% As) and 1.81 from that at 177 cm⁻¹ (83% Ca and 15% As). The polar vibrations' mean frequency, weighted by what each adds and taken over inverse squares, is 58 cm⁻¹.", "The lowest optical vibration's kinetic energy is 81% Ca and 16% As, and the highest one's 84% Si and 16% As.", "In this method a strain lowers the structure's energy, so it is mechanically unstable, and these values are for it undistorted."]}, "run_times": {"this_property": ["r²SCAN DFPT Γ-point phonons, permittivity and Born charges with their ground state (8 atoms, 72 k-points, further k-points of its own for the field's response): 23 s on 16 vCPUs (AMD EPYC).", "r²SCAN DFPT Γ-point phonons with their ground state (8 atoms, 7×7×7 k-mesh): 42 s on 16 vCPUs (Intel Xeon).", "Together these used 17 vCPU-minutes."]}}